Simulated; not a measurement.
{"formula": "ThHg2", "space_group": "P6_3/mmc", "property": "electron–phonon coupling and superconductivity", "method": {"name": "An attempt at harmonic phonons and their coupling to the electrons by linear response in r²SCAN, without spin–orbit coupling, and then at the isotropic Eliashberg equations, with an assumed μ* of 0.13, the conventional value (arXiv:cond-mat/9604124), which we take at the phonons' root mean square energy", "program": "dft"}, "notes": ["The DFT code relaxed the crystal again in r²SCAN, where its volume is the same. Linear response gave its harmonic phonons and their coupling to the electrons, on a mesh that stands for a supercell 15 Å wide. The electrons' smearing of 0.4 eV, with which the phonons were calculated, can hide a weak charge-density wave. For the sums over the Fermi surface, the phonons and their coupling were interpolated onto a much denser mesh.", "Spin–orbit coupling is left out, which may matter with Th and Hg."], "caution": "Some of these results are doubtful; see the notes after them.", "values": {"electron_phonon_coupling_lambda": null, "superconducting_temperature_K": null}, "structure": {"cell": {"a": 4.859, "c": 7.588}, "sites": [["Th", "2b", 0, 0, 0.25], ["Hg", "4f", "1/3", "2/3", 0.044]], "relaxed_in": "r²SCAN", "starting_structure": "a measured one from the Crystallography Open Database"}, "ground_state": {"method": "r²SCAN", "program": "dft", "energy_above_hull_meV_per_atom": 0, "magnetic_order": "none"}, "notes_on_the_results": {"notes": ["No value is given. Its Fermi surface has features that are too fine for the mesh. There were 3 runs, in which the phonons' mesh, the k-points and the Fermi surface's mesh stood for supercells of the following widths. At 15, 29 and 87 Å, the Fermi surface wasn't well resolved, and λ was 0.26. At 15, 29 and 117 Å, the same happened. At 15, 29 and 175 Å, the same happened. No larger mesh was tried, by our limits on a calculation's memory and time.", "The run's numbers follow all the same. They may be far off.", "Coupling: λ = 0.26, with 0.34 states per eV per atom at r²SCAN's Fermi level. The phonons that couple have a logarithmic mean of 7.6 meV and a root mean square of 9.0 meV, so λ⟨ω²⟩ = 21 meV². That product goes inversely as the mass of the atoms that move, so it weighs light atoms most, and compares the strength of scattering only between crystals of like masses. The highest phonon is 16.9 meV.", "Phonons under 7.8 meV give half of λ. By wavevector, the 15% of the zone that couples most strongly gives half. The three lowest of the 18 branches give 22%. By the atoms that move, Th gives 0.10 and Hg gives 0.16.", "Transition: the isotropic Eliashberg equations give none down to 0.1 K with an assumed repulsion of μ* = 0.13, or even 0.10.", "The coupling makes the electrons 1 + λ = 1.26 times as heavy, and with that their heat capacity over the temperature is γ = 3.03 mJ/(mol K²) per formula unit. The bands alone give a plasma energy of E = 1.7 eV and a Fermi speed of v = 0.29 × 10⁶ m/s, in the mean over directions. With no isotropic transition, no gap, penetration depth or coherence length is given.", "With an eighth of the points on the mesh for the Fermi surface, λ comes out 2% higher. The density of states on the mesh for the Fermi surface is 13% above the converged one, so λ is probably about as much too high. The figure that is given for the states at the Fermi level is the converged one, and not the mesh's. These numbers are from the run at 15, 29 and 175 Å. At q = (0.5, 0, 0) and q = (0.5, 0, 0.5) in the reciprocal axes of the cell that is given, where a distortion would double the primitive cell, the phonons are merely interpolated, so an instability there could be missed.", "The remaining notes are on the crystal's structure and ground state.", "Only estimates put some other structures of this formula higher, so one may still be lower. They rest on stored DFT results in the DFT code's r²SCAN."], "on_the_method": {"known_error": "In our tests on 39 superconductors it gave 0.3 to 5.5 times the measured transition temperature, and typically 1.3 times, on 20 its λ was typically 1.5 times the value inferred from experiment, and a few metals that hardly superconduct, or don't, got transitions of up to 12 K. Those runs had passed the checks that this one failed."}}, "run_times": {"this_property": ["r²SCAN single point, 2 runs (6 atoms): 11 s (75 k-points) and 16 s (700 k-points) on 4 vCPUs (Intel Xeon).", "r²SCAN relaxation (6 atoms, 320 k-points, 2 steps): 14 s on 4 vCPUs (Intel Xeon).", "r²SCAN DFPT electron–phonon coupling with its ground state, Boltzmann resistivity and Eliashberg equations (6 atoms, 144 k-points, 18-point q-mesh, 3,888-point fine k- and q-mesh): 33 min on 16 vCPUs (Intel Xeon).", "r²SCAN DFPT electron–phonon coupling with its ground state, Boltzmann resistivity and Eliashberg equations, 2 runs (6 atoms, 144 k-points, 18-point q-mesh): 11 min (9,216-point fine k- and q-mesh) and 12 min (31,104-point fine k- and q-mesh) on 60 vCPUs (Intel Xeon).", "Together these used 32 vCPU-hours."]}}